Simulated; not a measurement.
{"property": "capture of carriers at a defect's level", "host": "α-Al₂O₃", "formula": "Al2O3", "space_group": "R-3c", "defect": "Cu on a site of Al", "symbol": "Cu_Al", "level": "(+1/0)", "series": ["Capture at the levels of Cu_Al in α-Al₂O₃", "Capture at the (+1/0) level of Cu_Al in α-Al₂O₃, alone and with a neighbouring defect", "Capture at the (+1/0) level of defects on a site of Al in α-Al₂O₃", "Capture at the (+1/0) level of Cu on a cation's site, in several hosts"], "method": "Every value is calculated by DFT, and not measured, in our plane-wave PAW DFT code. Each is under its method's name: the screened hybrid HSE06; DD-r²SCAN, which is r²SCAN with a share of 1/ε∞ = 0.322 of unscreened exact exchange; the middle-range hybrid HISS; or plain r²SCAN, whose gap is too narrow. The cell has 190 sites, on r²SCAN's lattice, with one mean-value k-point and smooth cutoffs centred on 510 eV (HSE06 and HISS) and 540 eV (DD-r²SCAN and r²SCAN). Each charge's start came from a search of many sites, shapes and spins in r²SCAN and HSE06. HSE06 relaxed those starts. To find two states that a downhill path joins, one charge's structure is then given the other charge and relaxed. Each method relaxed both states at those spins, and followed each along the line through the minima, with closed shells kept unpolarised. Lower electronic states were searched for at both minima's structures, and not at the other points. The points take a looser SCF tolerance than the default, which moved a test's energy by under 0.2 meV. Where the carrier leaves its orbital on the defect, the difference of the two curves is extended as a straight line. Levels have Kumagai and Oba's correction (Phys. Rev. B 89, 195205), and count from that method's own band edges. The ions beyond the cell are added, as a second vibration that a point charge displaces, to the relaxation energies, Huang–Rhys factors, light, barriers and cross-sections. Cross-sections follow Alkauskas, Yan and Van de Walle (Phys. Rev. B 90, 075202), on each method's anharmonic curves. All take HSE06's electron–phonon coupling with the bands within 26 meV of the edge, uncorrected for the cell's charge, and a point charge's Sommerfeld factor at HSE06's harmonic mean mass. That analysis is by our own code. There is no spin–orbit coupling, dispersion term, vibrational entropy or narrowing of the gap by vibrations.", "lab_check": {"result": "This kind missed most of the marks that were set before it was compared with measurements. Only its levels passed. The figures are HSE06's, mostly for Si, Ge and GaN, and no gate oxide or silicon nitride was checked.", "levels": "Passed in HSE06 and DD-r²SCAN, and missed in the other two. 55 of 57 were found, and missed by 0.13 eV on average (10% of the gap), and by up to 0.67. DD-r²SCAN's missed by 0.13, HISS's by 0.18 and r²SCAN's by 0.28. Differences within a host missed by 0.14 eV, which is 90% of their mean size, though those over 0.2 eV had the right sign in 93% of pairs. The only three in oxides (Ga₂O₃ and ZnO) were all about 0.4 eV too shallow (34 to 71% of their depth). HSE06's gaps of GaN and AlN are 8% too narrow, and the other hybrids' 5 to 16% too wide. Oxides' gaps may be further off.", "relaxation_energies": "Missed. 20 were too large by 0.17 eV on average (53% of the measured mean), as an offset and not a factor, and the other hybrids' were larger still. In GaN about 0.07 eV of that comes from how the measured ones are defined. Changes within a host were good to 28%, and those over 0.1 eV had the right sign in 96% of pairs. Ten phonon energies were 37% too low, largely as they leave out the ions beyond the cell.", "light": "Missed. All 16 energies were too low, by 0.45 eV on average (17%; DD-r²SCAN's missed by 12% and HISS's by 11%) and by up to 1.3 in ZnO, though changes over 0.2 eV within a host all had the right sign. Ten widths in GaN were within 11% on average, but their order was unreliable.", "cross_sections": "Missed badly. 30 of 44 got a value. The 16 that release under three times their relaxation energy were off by a median factor of 10, and by up to 10⁵. The other 14 were off by a median factor of about 6,000, and by up to 10¹⁰ or more, nearly all too low, as were all 7 at attractive centres.", "barriers": "Missed. The cross-sections' own had a value for only 11, which missed by 0.02 eV on average, or as much as their size. Of the 16 classical barriers on the curves, 8 were under 0.1 eV, and the rest were 0.12 to 2.3 eV. So a high barrier or a small cross-section here doesn't show that the real capture is slow."}, "known_error": "A random sample, of 69 levels of 25 defects, was repeated in HSE06 in a cell about twice as large, at one k-point. In gaps over 2 eV the levels moved by 0.3% of the gap on average, the relaxation energies by 1.5% of their mean and the barriers by 5% of theirs. In narrower gaps those were 1.3%, 7% and 27%, the last mostly in a few cases. Cross-sections typically moved under twofold, but at worst by over 10⁵ (in Ge). By the later, fuller set of those repeats, about one in nine distances between the minima, and one in seven Huang–Rhys factors, moved by 10% or more. Searching 26 crossings in all coordinates changed their barriers by about 20% of their mean, and lowered 5 by over 0.1 eV. In a small cell, VASP's HSE06 repeated 172 sums of the two relaxation energies to 0.3% of their mean in the wider gaps, and to 0.5% in the narrower. In one more it ended in another electronic state, and was 55% higher. A barrier that rests on an extended curve is rough. Searching 47 defects again, with three times the random moves, found a state that was over 0.1 eV lower at 5 of their 154 stable charges (3%), all in oxides.", "definitions": "Q is the mass-weighted distance along the straight line from the higher charge's minimum (x = 0) to the lower's (x = 1). A charge's relaxation energy is its energy at the other's structure above its own minimum. Its phonon energy is from the cell's curvature along Q about that minimum, and its Huang–Rhys factor counts the phonons in its relaxation. A barrier on the curves is the least classical energy at which the two states meet, with the carrier at its band's edge. Tunnelling or a crossing off the line can make a real activation energy far lower, and a repulsive centre's field adds to it. Marcus's is (released − λ)²/4λ, for the mean relaxation energy λ, where the two are within twofold. A capture is inverted if it releases more than the final charge's relaxation energy. Light's energies are vertical ones, between the level and that band's edge. They're given where they lie in the gap and both charges keep the carrier on the defect, and don't show that it glows. A width is at half height, for a Gaussian. It takes one vibration along the line for all those in the cell, and so is narrower than they would give wherever soft and stiff ones both take part. A cross-section is for direct capture by many phonons alone, into one final structure, and is the coefficient over √(3kT/m), with the density-of-states mass. It leaves out capture through excited or hydrogen-like states, other vibrations, Auger capture and light, so a real one can be far larger. The carrier is taken to be in its band, though many oxides trap holes by themselves. A host's atom between the sites, with an empty site beside it, has sometimes just swung aside by about 1 Å, with its bonds whole. A small v is a vacancy.", "notes_with_values_in_HSE06_unless_they_name_another_method": ["Some of these results are doubtful; see the notes after them."], "band_gap_eV": {"HSE06": 8.11, "DD-r²SCAN": 10.15, "HISS": 9.45, "r²SCAN": 7.15}, "level_above_valence_band_eV": {"HSE06": 0.33, "DD-r²SCAN": 1.06, "HISS": 0.5, "r²SCAN": 0.18}, "distance_between_the_minima_u½Å": {"HSE06": 1.04, "DD-r²SCAN": 1.84, "HISS": 1.13, "r²SCAN": 0.87}, "longest_move_of_an_atom_Å": {"HSE06": 0.08, "DD-r²SCAN": 0.16, "HISS": 0.09, "r²SCAN": 0.08}, "part_of_each_relaxation_energy_from_ions_beyond_the_cell_eV": 0.39, "states": [{"charge": 1, "net_spin_μB": 1, "structure_in_HSE06": "One Cu lies on a 6-fold site of Al, with 6 O at 1.87 to 2.01 Å.", "relaxation_is_a_rough_one_from_an_extended_curve_in": "HSE06 and r²SCAN", "relaxation_energy_eV": {"HSE06": 0.81, "DD-r²SCAN": 1.16, "HISS": 0.92, "r²SCAN": 0.69}, "phonon_energy_meV": {"HSE06": 60, "DD-r²SCAN": 50, "HISS": 62, "r²SCAN": 57}, "Huang_Rhys_factor": {"HSE06": 11.0, "DD-r²SCAN": 19.0, "HISS": 12.0, "r²SCAN": 8.8}}, {"charge": 0, "net_spin_μB": 2, "structure_in_HSE06": "One Cu lies on a 6-fold site of Al, with 6 O at 1.93 to 2.00 Å.", "relaxation_energy_eV": {"HSE06": 0.95, "DD-r²SCAN": 1.56, "HISS": 1.08, "r²SCAN": 0.78}, "phonon_energy_meV": {"HSE06": 65, "DD-r²SCAN": 57, "HISS": 67, "r²SCAN": 65}, "Huang_Rhys_factor": {"HSE06": 12.0, "DD-r²SCAN": 24.0, "HISS": 14.0, "r²SCAN": 9.5}}], "electron_capture": {"reaction": "Cu_Al(+1) + e⁻ → Cu_Al(0)", "centre": "attractive", "energy_released_eV": {"HSE06": 7.78, "DD-r²SCAN": 9.09, "HISS": 8.95, "r²SCAN": 6.98}, "barrier_on_the_curves_eV": {"HSE06": "over 2.5", "DD-r²SCAN": "over 2.5", "HISS": "over 2.5", "r²SCAN": "over 2.5"}, "Marcus's_barrier_eV": {"HSE06": "over 2.5", "DD-r²SCAN": "over 2.5", "HISS": "over 2.5", "r²SCAN": "over 2.5"}, "emitted_light_eV": {"HSE06": 6.84, "DD-r²SCAN": 7.53, "HISS": 7.87, "r²SCAN": 6.2}, "its_width_at_0_K_eV": {"HSE06": 0.68, "DD-r²SCAN": 0.76, "HISS": 0.72, "r²SCAN": 0.63}, "doubts_on_the_cross_section": "In HSE06 the capture releases over three times its relaxation energy, where one vibration gives far too little, and other routes usually take over. The coupling along the line is very weak, as it is where symmetry forbids it, so other vibrations, or a band just past the edge, may carry the capture. An attractive centre often captures much faster through its hydrogen-like states.", "direct_multiphonon_cross_section_at_300_K_cm²": {"HSE06": "under 1e-24", "DD-r²SCAN": "under 1e-24", "HISS": "under 1e-24", "r²SCAN": "under 1e-24"}, "in_HSE06": {"coupling_eV_per_u½Å": 0.0018, "coupling_taken_at": "Cu_Al(+1)", "Sommerfeld_factor_at_300_K": 10.0}}, "hole_capture": {"reaction": "Cu_Al(0) + h⁺ → Cu_Al(+1)", "centre": "neutral", "energy_released_eV": {"HSE06": 0.33, "DD-r²SCAN": 1.06, "HISS": 0.5, "r²SCAN": 0.18}, "barrier_rests_on_an_extended_curve_in": "HISS and r²SCAN", "barrier_on_the_curves_eV": {"HSE06": 0.08, "DD-r²SCAN": 0.0, "HISS": 0.06}, "Marcus's_barrier_eV": {"HSE06": 0.09, "DD-r²SCAN": 0.02, "HISS": 0.06, "r²SCAN": 0.11}, "absorbed_light_that_frees_the_carrier_eV": {"HSE06": 1.28, "DD-r²SCAN": 2.62, "HISS": 1.58, "r²SCAN": 0.95}, "doubts_on_the_cross_section": "The coupling along the line is very weak, as it is where symmetry forbids it, so other vibrations, or a band just past the edge, may carry the capture.", "direct_multiphonon_cross_section_at_300_K_cm²": {"HSE06": 6.8e-20, "DD-r²SCAN": 2e-18, "HISS": 1.3e-19, "r²SCAN": 2.5e-20}, "its_range_among_the_hybrids_in_decades": 1.5, "in_HSE06": {"coupling_eV_per_u½Å": 0.0004, "coupling_taken_at": "Cu_Al(+1)", "Sommerfeld_factor_at_300_K": 1.0, "coefficient_at_300_K_cm³_per_s": 5.4e-13, "cross_section_cm²": {"150 K": 8.7e-20, "450 K": 6.6e-20}, "its_activation_energy_near_300_K_eV": 0.0}}, "agreement_between_methods": {"the_level_lies": {"in the gap's lower half": "HSE06, DD-r²SCAN, HISS and r²SCAN"}, "the_lower_barrier_on_the_curves_is": {"the hole's": "HSE06, DD-r²SCAN, HISS and r²SCAN"}, "the_electron's_capture_is": {"inverted": "HSE06, DD-r²SCAN, HISS and r²SCAN"}, "the_hole's_capture_is": {"not inverted": "HSE06, DD-r²SCAN, HISS and r²SCAN"}, "range_of_λ_among_the_hybrids_as_percent_of_its_mean": 45}, "atoms_in_HSE06": {"orbital_that_takes_the_carrier": "By Löwdin's projections at x = 0.5 and one k-point, which can make like atoms differ, it has 22% on Cu1 (mostly d), 15% on O2 (mostly p), 15% on O1 (mostly p), 15% on O3 (mostly p) and 14% on O4 (mostly p), and 3% on the half of the atoms that is furthest from the defect.", "bonds_and_near_distances_that_change_most_Å_from_+1_to_0": ["O2–Al5 2.039 → 1.943", "O3–Cu1 1.907 → 2.000", "O1–Al4 2.030 → 1.943", "O4–Cu1 1.913 → 1.999", "Al3–O3 1.929 → 1.859", "Al2–O4 1.925 → 1.859"], "columns": "atom | place at x = 0, in Å from the defect's middle | move to x = 1, in Å | moments at x = 0 and 1, in μB | Bader charges likewise", "nearest_atoms": ["Cu1 | 0.00 0.00 0.00 | 0.00 0.00 0.05 | 0.52 1.09 | 1.52 1.52", "O1 | -0.74 1.49 0.87 | -0.02 0.06 0.05 | 0.01 0.13 | -1.39 -1.55", "O2 | 1.65 -0.09 0.88 | 0.06 -0.03 0.04 | 0.01 0.13 | -1.39 -1.55", "O3 | -1.44 -0.02 -1.25 | -0.04 0.00 -0.04 | 0.02 0.13 | -1.40 -1.56", "O4 | 0.75 -1.23 -1.26 | 0.01 -0.04 -0.04 | 0.02 0.14 | -1.41 -1.56", "O5 | -0.96 -1.44 0.92 | 0.01 0.01 0.00 | 0.18 0.13 | -1.50 -1.55", "O6 | 0.73 1.31 -1.33 | 0.00 -0.02 0.04 | 0.20 0.13 | -1.51 -1.56", "Al1 | 0.02 0.03 -2.65 | -0.01 -0.02 0.06 | 0.00 0.00 | 2.59 2.59", "Al2 | -0.03 -2.77 -2.11 | 0.02 0.01 0.00 | 0.00 0.01 | 2.59 2.59", "Al3 | -2.40 1.42 -2.12 | 0.01 -0.03 0.01 | 0.00 0.01 | 2.59 2.59", "Al4 | 0.02 2.77 2.25 | -0.02 -0.01 -0.01 | 0.00 0.00 | 2.59 2.59", "Al5 | 2.38 -1.40 2.26 | 0.01 0.02 -0.03 | 0.00 0.00 | 2.59 2.59"]}, "curves_in_HSE06": {"columns": "x | Q in u½Å | the cell's energy in eV above its own minimum, of Cu_Al(+1) | of Cu_Al(0). Brackets mark a point that the curve leaves out, as one charge's electrons are changing their state there or before it, and a dash one that wasn't obtained.", "points": ["-2.24 | -2.34 | 2.614 | 6.073", "-1.67 | -1.74 | 1.411 | 4.065", "-1.12 | -1.16 | 0.610 | 2.520", "-0.56 | -0.58 | 0.150 | 1.359", "0.00 | 0.00 | 0.000 | 0.554", "0.25 | 0.26 | 0.028 | 0.311", "0.50 | 0.52 | 0.110 | 0.138", "0.75 | 0.78 | 0.236 | 0.034", "1.00 | 1.04 | (0.378) | 0.000", "1.50 | 1.56 | (0.576) | 0.140", "2.04 | 2.12 | – | 0.601", "2.58 | 2.69 | – | 1.403", "3.15 | 3.28 | – | 2.601"]}, "host_crystal": {"primitive_cell_Å": ["-4.7596 0.0000 0.0000", "2.3798 -4.1219 0.0000", "-2.3798 1.3740 4.3321"], "supercell_matrix": [[-2, -3, -1], [0, 2, -1], [3, 0, -1]], "nearest_image_Å": 12.7, "means_over_directions_in_r²SCAN": {"optical_permittivity": 3.1, "static_permittivity": 10.1, "mean_longitudinal_optical_phonon_meV": 108}, "masses_of_one_band_and_valley_in_HSE06": {"electron": {"density_of_states": 0.38, "harmonic_mean": 0.38}, "hole": {"density_of_states": 2.1, "harmonic_mean": 0.9}}}, "notes_on_the_results": {"notes_with_values_in_HSE06_unless_they_name_another_method": ["In HISS the carrier changes its orbital on the defect between the minima. The curves keep to one orbital, so barriers beyond that change are less sure."]}, "run_times": ["HSE06 relaxation and search for lower electronic states in our DFT code, 3 runs (190 atoms): 28 to 42 s each on one H100.", "HSE06 in our DFT code: both charges' relaxations, the points of both curves, and the searches for lower electronic states (190 atoms): 191 s on one H100.", "HSE06 relaxation of the perfect supercell, and band edges in the primitive cell, in our DFT code (190 atoms): 22 s on one H200.", "HSE06 electron–phonon couplings with the band edges in our DFT code (190 atoms): 150 s on one H100.", "DD-r²SCAN in our DFT code: both charges' relaxations, the points of both curves, and the searches for lower electronic states (190 atoms): 424 s on one H100.", "DD-r²SCAN relaxation of the perfect supercell, and band edges in the primitive cell, in our DFT code (190 atoms): 14 s on one H200.", "HISS in our DFT code: both charges' relaxations, the points of both curves, and the searches for lower electronic states (190 atoms): 257 s on one H100.", "HISS relaxation of the perfect supercell, and band edges in the primitive cell, in our DFT code (190 atoms): 28 s on one H200.", "r²SCAN in our DFT code: both charges' relaxations, the points of both curves, and the searches for lower electronic states (190 atoms): 832 s on 32 vCPUs (Intel Xeon 6975P-C).", "r²SCAN relaxation of the perfect supercell, and band edges in the primitive cell, in our DFT code (190 atoms): 12 s on 32 vCPUs (AMD EPYC)."]}